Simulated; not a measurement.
{"formula": "C17H17ClO4", "space_group": "P-1", "property": "refractive index and optical absorption", "method": {"name": "r²SCAN+rVV10 by independent particles, moved to HSE06's gap, without excitons, local fields, phonons or spin–orbit coupling", "program": "dft", "known_error": "In our tests on three crystals of molecules or rare-gas atoms the refractive index was 6 to 9% too high, partly because their relaxed cells are denser than the measured ones."}, "notes": ["Local fields, which are strong in a molecule or a molecular ion, would lower the index most along its bonds, and can halve the birefringence, though they hardly changed a carbonate's.", "The onsets rest on HSE06's gap, which is too narrow in such crystals, and leave out excitons, which lower a real edge and so take back much of that error, or reverse it. In our two tests, that gap lay 0.3 and 0.4 eV above the measured edge of absorption.", "The remaining notes are on the crystal's structure and ground state.", "In a crystal of molecules, the gap in r²SCAN+rVV10 was typically 35 to 45% narrower than by G₀W₀ in our tests."], "values": {"refractive_index_at_long_wavelengths": 1.79, "electronic_permittivity": 3.19, "refractive_index_at_589_nm": 1.85, "refractive_index_at_589_nm_by_polarisation": {"at 48° from c": 1.61, "at 23° from a": 1.89, "at 46° from c": 2.02}, "birefringence_at_long_wavelengths": 0.34, "birefringence_at_589_nm": 0.411, "abbe_number": 15, "onset_of_direct_absorption_at_1_per_μm_eV": 3.29, "onset_above_band_gap_eV": 0.0, "onset_of_direct_absorption_at_10_per_μm_eV": 3.52, "direct_absorption_at_589_nm_per_μm": 0, "efficiency_of_an_ideal_solar_cell_0.5_μm_thick_by_direct_absorption_percent": 2.2}, "structure": {"cell": {"a": 6.717, "b": 8.732, "c": 12.561, "alpha": 91.7, "beta": 100.66, "gamma": 96.01}, "sites": [["C", "2i", 0.0159, 0.1178, 0.3546], ["C", "2i", 0.0129, 0.8265, 0.0495], ["C", "2i", 0.0271, 0.7125, 0.9725], ["C", "2i", 0.0175, -0.0009, 0.275], ["C", "2i", 0.085, 0.4995, 0.8133], ["C", "2i", 0.1504, 0.901, 0.5839], ["C", "2i", 0.1714, 0.2447, 0.3708], ["C", "2i", 0.1807, 0.3737, 0.4535], ["C", "2i", 0.1701, 0.0032, 0.2118], ["C", "2i", 0.1744, 0.8723, 0.135], ["C", "2i", 0.2043, 0.6397, 0.9819], ["C", "2i", 0.3147, 0.2467, 0.3037], ["C", "2i", 0.318, 0.1305, 0.2242], ["C", "2i", 0.3127, 0.8134, 0.4468], ["C", "2i", 0.3484, 0.7945, 0.1445], ["C", "2i", 0.3643, 0.6789, 0.0699], ["C", "2i", 0.4714, 0.1502, 0.1517], ["H", "2i", 0.0424, 0.4312, 0.4374], ["H", "2i", 0.0633, 0.5429, 0.1683], ["H", "2i", 0.072, 0.6036, 0.7673], ["H", "2i", 0.0999, 0.3194, 0.0936], ["H", "2i", 0.1253, 0.1174, 0.9584], ["H", "2i", 0.1371, 0.4096, 0.7671], ["H", "2i", 0.1909, 0.3307, 0.5348], ["H", "2i", 0.2173, 0.1053, 0.6903], ["H", "2i", 0.3109, 0.4582, 0.453], ["H", "2i", 0.3415, 0.9314, 0.4238], ["H", "2i", 0.2663, 0.7348, 0.3756], ["H", "2i", 0.3735, 0.8549, 0.8035], ["H", "2i", 0.4408, 0.0624, 0.0859], ["H", "2i", 0.4713, 0.264, 0.118], ["H", "2i", 0.4491, 0.7816, 0.4987], ["H", "2i", 0.4745, 0.8272, 0.2113], ["H", "2i", 0.4997, 0.6195, 0.0772], ["O", "2i", 0.1221, 0.1243, 0.7407], ["O", "2i", 0.1443, 0.7971, 0.5038], ["O", "2i", 0.2352, 0.5304, 0.9096], ["O", "2i", 0.2904, 0.0081, 0.6038], ["Cl", "2i", 0.5047, 0.4034, 0.3148]], "relaxed_in": "r²SCAN+rVV10", "starting_structure": "a measured one from the Crystallography Open Database"}, "ground_state": {"method": "r²SCAN+rVV10", "program": "dft", "energy_above_hull_meV_per_atom": 198, "magnetic_order": "none"}, "notes_on_the_results": {"notes": ["Every transition is moved up by 0.72 eV, which makes the least direct gap 3.29 eV, as in HSE06. That is also its band gap.", "The transition across r²SCAN+rVV10's least direct gap, at Γ, is weak: its Kane energy 2|p|²/m is 0.31 eV, as a mean over polarisations. The first transition at that point whose mean Kane energy is 1 eV or more lies 1.29 eV higher.", "Some polarisation reaches 1 per μm at 3.29 eV, and at 4.58 eV all of them do, a spread of 1.29 eV. The first polarisation lies at 43° from b and the last at 36° from b, 75° apart. In between, the strongest absorption falls back to 0.57 per μm, at 3.82 eV.", "Up to 10 eV, the mean ε₂, smoothed by 0.1 eV, has 6 peaks, of which the lowest in energy and the most prominent are 1.3 at 3.6 eV, 0.95 at 4.1 eV, 3.9 at 4.8 eV and 2.5 at 6.0 eV.", "The remaining notes are on the crystal's structure and ground state.", "Its volume ends 6% smaller and its cell's b ends 9% shorter than in the measured structure from which it began. The calculation leaves out thermal and zero-point expansion."]}, "run_times": {"this_property": ["HSE06 single point with band energies (78 atoms, 12 k-points, bands at 6 k-points): 37 s on 32 vCPUs (Intel Xeon).", "r²SCAN+rVV10 single point with independent-particle optics (78 atoms, 30 k-points, 296 bands, k·p interpolation between the k-points): 1.7 min on 16 vCPUs (Intel Xeon).", "r²SCAN+rVV10 single point with independent-particle optics (78 atoms, 30 k-points, 1 k-point for the optics, 107 empty bands): 64 s on 16 vCPUs (Intel Xeon).", "Together these used 63 vCPU-minutes."]}}